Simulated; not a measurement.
{"material": "amorphous Sb₅₄Ge₇Te₂₅Se₁₄", "nominal_atomic_percent": {"Ge": 7.0, "Sb": 54.0, "Se": 14.0, "Te": 25.0}, "how_its_cells_were_made": "A learned potential (a NEP) cooled 6 melts of about 100 atoms (starting temperature 1200 K) at 0.7 to 6.3 K/ps, under 0.3 GPa, and another, PET-MAD, annealed them. VASP, in r²SCAN+rVV10 without spin, then relaxed each glass's atoms and volume at 0 K. The melts were cooled under a load, which was chosen to bring six trial glasses near their measured densities. So fast a quench leaves more disorder than a real glass has, and the composition may really crystallise or unmix.", "cell": "Number 1 of 6. One cell's values scatter about the glass's.", "atoms_in_the_cell": {"Ge": 7, "Sb": 54, "Se": 14, "Te": 25}, "structure": {"method": "A learned potential's quench, last relaxed in r²SCAN+rVV10 by our DFT code.", "cubic_cell_side_angstrom": 14.788, "positions_angstrom": {"Ge": [[3.08, 4.36, 0.86], [12.18, 5.1, 1.49], [14.77, 2.77, 5.43], [11.32, 13.08, 10.37], [5.97, 0.49, 11.51], [4.29, 12.1, 10.32], [6.68, 0.41, 6.92]], "Sb": [[13.17, 10.03, 9.53], [4.39, 1.79, 7.08], [0.27, 3.53, 9.42], [5.23, 3.42, 4.8], [12.86, 6.46, 7.59], [13.41, 9.02, 3.77], [12.18, 0.34, 6.61], [7.25, 9.37, 11.93], [14.0, 13.15, 5.57], [2.98, 14.55, 5.49], [6.93, 11.14, 8.63], [7.82, 6.08, 13.94], [8.93, 1.66, 6.15], [1.16, 11.91, 3.17], [14.37, 0.43, 12.93], [9.63, 10.31, 8.02], [11.12, 8.56, 1.69], [12.31, 1.53, 14.68], [11.27, 13.06, 1.74], [8.66, 13.48, 3.06], [8.48, 5.12, 3.54], [12.48, 13.02, 12.78], [11.57, 3.29, 12.49], [4.27, 5.02, 10.99], [3.09, 1.75, 14.66], [12.65, 1.76, 4.11], [0.29, 7.89, 1.41], [3.53, 0.67, 10.11], [0.0, 10.74, 0.79], [2.24, 2.91, 11.46], [4.87, 0.96, 2.14], [4.43, 8.62, 8.74], [12.86, 7.05, 14.57], [1.37, 5.12, 2.81], [2.91, 13.25, 14.14], [8.82, 7.5, 8.09], [7.18, 13.99, 9.25], [6.85, 7.66, 3.8], [10.35, 5.93, 10.01], [5.84, 10.98, 5.96], [8.07, 4.44, 11.05], [9.01, 1.81, 11.95], [3.73, 5.64, 5.92], [8.37, 8.01, 1.3], [11.33, 5.01, 4.13], [2.47, 10.12, 5.05], [1.2, 8.37, 11.24], [3.8, 12.44, 2.21], [6.68, 7.35, 9.96], [10.65, 10.82, 0.0], [14.54, 4.68, 13.4], [9.81, 0.43, 9.48], [2.44, 10.33, 14.12], [6.81, 2.55, 0.76]], "Se": [[13.8, 9.78, 12.05], [14.31, 14.62, 3.45], [10.23, 10.91, 10.56], [5.24, 2.47, 13.35], [5.72, 7.18, 6.42], [13.23, 12.59, 8.95], [13.96, 3.41, 1.13], [3.95, 9.77, 11.14], [0.99, 9.79, 9.09], [3.09, 6.88, 3.73], [1.96, 2.82, 4.01], [4.18, 10.07, 1.25], [0.55, 13.84, 0.33], [2.88, 6.51, 9.31]], "Te": [[0.1, 9.08, 6.21], [6.03, 3.43, 9.31], [2.17, 6.19, 13.95], [11.26, 4.21, 7.75], [9.63, 7.86, 12.51], [5.76, 12.77, 12.48], [8.25, 9.96, 4.74], [5.55, 5.14, 1.44], [8.78, 1.55, 3.3], [2.81, 12.21, 7.09], [7.59, 4.34, 6.15], [7.82, 10.59, 0.38], [6.77, 14.12, 0.76], [11.9, 11.46, 4.37], [14.11, 5.99, 10.72], [1.97, 13.32, 11.17], [13.05, 1.76, 10.42], [9.93, 13.49, 5.9], [5.56, 7.73, 13.52], [0.71, 1.01, 7.24], [10.05, 4.07, 0.4], [5.89, 13.64, 4.9], [0.16, 5.34, 6.09], [11.38, 7.6, 5.29], [10.12, 14.15, 13.89]]}}, "density": {"method": "The volume that VASP's r²SCAN+rVV10 gave after the learned potential's quench.", "known_error": "It was about 4% under the measured density in 32 chalcogenide glasses and films.", "g_per_cm3": 5.84}, "thermal_conductivity": {"method": "Calculated by the harmonic theory of Allen and Feldman, in r²SCAN+rVV10 without spin, by our plane-wave PAW DFT code. That relaxed the cell's atoms again at its volume, to 0.003 eV/Å, and found its force constants by perturbation theory, at 300 eV and Γ. They were interpolated to 4×4×4 wavevectors. The long-ranged forces of the Born charges are left out in this cell, where the filled and empty levels at that k-point, which may be a defect's, lie within 0.5 eV, and the levels there are smeared by 0.05 eV. A mode's diffusivity sums its couplings to the others by the heat flux, and we gave that sum's delta function a Gaussian's standard deviation of 0.3 meV, which is four spacings of the lower half of the modes. The modes have Bose–Einstein statistics, and the structure is frozen at every temperature. Anharmonicity, the long free paths of sound waves, any electrons' heat and a film's interfaces are left out.", "known_error": "It usually reads low, and it failed its check on changes. For about 35 chalcogenide glasses and films at room temperature, it gave a median of about 0.75 of the measured value, and 0.6 to 1.15 for eight in ten. Most bulk selenides read about 0.7, as did Ge₂Sb₂Te₅, the best-measured film, while one laboratory's films and two Te-rich glasses mostly read high. It followed the changes among bulk Ge–Ga–Se glasses, but among like tellurides it did worse than assuming none. Other temperatures are unchecked, and many such glasses soften or crystallise below 600 K.", "at_300_k_w_per_m_k": 0.162, "along_x_y_and_z_at_300_k_w_per_m_k": [0.163, 0.171, 0.152], "by_temperature_w_per_m_k": {"100 K": 0.152, "150 K": 0.158, "200 K": 0.16, "250 K": 0.161, "300 K": 0.162, "400 K": 0.162, "500 K": 0.163, "600 K": 0.163}}, "notes_on_the_results": {"remarks": ["4 of the 6 melts showed Bragg peaks at first, and ended amorphous only when cooled again, faster."]}, "run_times": ["r²SCAN+rVV10 relaxation, perturbation theory and Allen–Feldman sums in our DFT code (100 atoms): 2,635 s on 16 vCPUs (AMD EPYC)."]}